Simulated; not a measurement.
{"formula": "TiTaSb", "space_group": "I4/mmm", "property": "Bader charges", "method": {"name": "r²SCAN, with Bader's analysis of the density", "program": "our DFT code", "known_error": "In our tests on over 100 crystals, our DFT code's and VASP's mean charges of an element differed by 0.01 e in the median, and by about 0.3 e at most, in perchlorates, where our DFT code's match a calculation with all the electrons."}, "notes": ["A Bader charge is not an oxidation state: in a salt it's usually smaller, and in an alloy it also counts how the atoms share the space.", "Our own script averages the atoms' charges, and gives any maximum of the density on a bond between two like atoms of a non-metal or metalloid to those atoms.", "Electrons between the atoms, as in an electride, count as an atom's unless the density has a maximum there.", "The values leave out spin–orbit coupling."], "caution": "The crystal's structure or ground state is in some doubt; see the notes after the results.", "values": {"mean_charges_e": {"Ti": 1.15, "Ta": 0.23, "Sb": -1.38}, "mean_basin_volumes_Å3": {"Ti": 12.2, "Ta": 17.8, "Sb": 28.6}}, "structure": {"cell": {"a": 4.048, "c": 14.309}, "sites": [["Ti", "4e", 0, 0, 0.1568], ["Ta", "4c", 0, 0.5, 0], ["Sb", "4e", 0, 0, 0.3526]], "relaxed_in": "r²SCAN", "starting_structure": "a calculated one from the Alexandria database"}, "ground_state": {"method": "r²SCAN", "program": "our DFT code", "energy_above_hull_meV_per_atom": 5, "magnetic_order": "antiferromagnetic"}, "notes_on_the_results": {"notes": ["The remaining notes are on the crystal's structure and ground state.", "Only some starts reach its moments, and DFT often gives such a metal moments that the real one lacks, so this one's may not be real."]}, "run_times": {"this_property": ["Our DFT code, r²SCAN single point with Bader charges (12 atoms, 400 k-points, spin-polarised): 62 s on 16 vCPUs (AMD EPYC)."]}}